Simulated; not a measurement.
{"formula": "Y3Ga", "space_group": "Immm", "property": "plasma frequency and Fermi velocity", "method": {"name": "r²SCAN", "program": "The DFT code and BoltzTraP2 26.3.1", "known_error": "In our tests on 28 metals, its plasma frequencies missed the measured ones by 13% in the median and were mostly too high, most of all in the magnets Fe and FeSn, at 1.7 and 2.6 times the measured."}, "notes": ["BoltzTraP2 interpolated the bands from 766 irreducible k-points. The sums over the Fermi surface are at 300 K, without spin–orbit coupling. The plasma frequency is Drude's, unscreened. All electrons are taken to have one mean free path λ, which isn't calculated. Correlations that make electrons heavier are left out."], "values": {"plasma_frequency_eV": 3.11, "rms_fermi_velocity_1e5_m_per_s": 3.56, "resistivity_times_mean_free_path_1e-16_ohm_m2": 19.0, "lowest_plasma_frequency_eV": 2.64, "highest_plasma_frequency_eV": 3.58, "resistivity_times_mean_free_path_along_best_axis_1e-16_ohm_m2": 15.3, "resistivity_times_mean_free_path_along_worst_axis_1e-16_ohm_m2": 24.2}, "structure": {"cell": {"a": 3.75, "b": 5.214, "c": 11.399}, "sites": [["Y", "2a", 0, 0, 0], ["Y", "4j", 0.5, 0, 0.2911], ["Ga", "2c", 0.5, 0.5, 0]], "relaxed_in": "r²SCAN", "starting_structure": "a calculated one from the Alexandria database"}, "ground_state": {"method": "r²SCAN", "program": "dft", "energy_above_hull_meV_per_atom": 77, "magnetic_order": "none"}, "notes_on_the_results": {"notes": ["The plasma frequency is 3.58 eV along a, 3.05 along b and 2.64 along c, with a root mean square of 3.11. On their own k-mesh, these sums have 0.82 states per eV and atom at the Fermi level.", "The resistivity times λ is 15.3 × 10⁻¹⁶ Ω m² along a, 19.4 along b and 24.2 along c, with a harmonic mean of 19.0."]}, "run_times": {"this_property": ["r²SCAN single point with band energies, 4 runs (4 atoms, 432 k-points): from 9 s (bands at 112 k-points) to 15 s (bands at 320 k-points) on 4 vCPUs (AMD EPYC), summing to 51 s.", "r²SCAN single point with band energies (4 atoms, 432 k-points, bands at 766 k-points): 9 s on 16 vCPUs (AMD EPYC).", "BoltzTraP2, band interpolation and Boltzmann transport, 3 runs (4 atoms, 4 bands): from 4 s (308 irreducible k-points) to 7 s (766 irreducible k-points) on 4 vCPUs (AMD EPYC), summing to 16 s.", "Together these used 6.9 vCPU-minutes."]}}